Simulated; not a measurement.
{"material": "amorphous Al₀.₇Ca₀.₃O₁.₃₅ on 3C-SiC", "family": "amorphous insulators on silicon, germanium and other cubic channels", "design": {"channel": "3C-SiC", "host": "Al", "guest": "Ca", "share": 0.3, "nitrogen": 0}, "what": "one cell of amorphous Al₀.₇Ca₀.₃O₁.₃₅", "formula": "Al36Ca15O69", "method": "Quenched from the melt with the learned potential PET-MAD, which also gave the vibrations, and relaxed with its cell in r²SCAN (our DFT code). The gap with vibrations is from one snapshot, so its difference from the gap at rest is noisy. A gap is at Γ. It passes over one filled level for every 20 anions, and up to as many empty ones that are spread over fewer than ten atoms. Our DFT code is version 0.2.0, and VASP is version 6.6.1, in our patched build r10. PET-MAD gives forces in two ways, as the gradient of its energy and by a quicker direct prediction, which needn't agree with it. This cell was quenched with the gradient, and the glasses in the method's own check against measurements with the direct forces. The optical permittivity is from r²SCAN in VASP.", "check_against_measurements": {"summary": "This method failed its check, against internal photoemission from one group on 12 channels and photoemission from seven groups on silicon. Between channels, a change in the insulator's conduction edge over the channel's valence edge was 0.68 eV off (root mean square), where 0.5 was allowed and predicting no change gives 0.70. A change of insulator was 0.69 eV off for electrons, against 0.64, and 0.87 for holes, against 0.92. Without silica, both were about twice as far off as predicting no change. Against internal photoemission, the conduction edges of insulators other than silica lay 0.5 eV too low on silicon, on average, and 0.5 eV too high on germanium. Barriers for holes were 0.7 eV too high on average, and Al₂O₃'s and HfO₂'s on silicon 0.9 to 2.3 eV too high. Nine of the alloy channels weren't compared, SiGe among them. The channel's gap, which the barrier for electrons subtracts, is unchecked, as are the density, the permittivity and the bonds.", "properties": {}}, "caveats": ["By our own rule, a cell is partly crystallised if its cations' strongest Bragg peak is over half a perfect crystal's. Glassy ones have 0.15 to 0.4 of it, and some lie between.", "The hybrid's gaps of these glasses can miss those of real films by about 2 eV either way. Silica's is 9.9 eV against a measured 8.9 (Afanas'ev and Stesmans, 2000)."], "quench_ps": 14.4, "partly_crystallised": false, "density_g_cm3": 2.852, "optical_permittivity_zz": 2.721, "gap_ev": {"r2scan": 4.293, "hse06": 5.32, "dielectric_dependent_pbe0": 7.188, "dielectric_dependent_pbe0_with_vibrations": 6.938}, "cations": {"Al": {"anions_around": 4.222, "median_bond_angstrom": 1.778}, "Ca": {"anions_around": 5.933, "median_bond_angstrom": 2.404}}, "largest_force_left_ev_angstrom": 0.025, "structure_from_learned_potential": {"lattice_angstrom": [[11.618, 0.0, 0.0], [0.0, 11.618, 0.0], [0.0, 0.0, 11.618]], "sites_fractional": [["O", 0.2304, 0.8887, 0.915], ["Al", 0.3717, 0.9924, 0.4539], ["O", 0.7533, 0.2128, 0.8067], ["O", 0.7747, 0.9083, 0.6842], ["Al", 0.7155, 0.8194, 0.3318], ["O", 0.2223, 0.6268, 0.8669], ["Al", 0.7438, 0.0947, 0.9126], ["Ca", 0.7552, 0.3969, 0.4038], ["O", 0.6212, 0.0455, 0.8159], ["Al", 0.8551, 0.8255, 0.5899], ["O", 0.6012, 0.2674, 0.3944], ["O", 0.104, 0.038, 0.7306], ["O", 0.392, 0.4198, 0.3073], ["Ca", 0.5165, 0.7672, 0.097], ["O", 0.0263, 0.1799, 0.1666], ["O", 0.4065, 0.0562, 0.8823], ["O", 0.2497, 0.0899, 0.071], ["O", 0.9135, 0.3887, 0.1041], ["Al", 0.5276, 0.233, 0.5198], ["Al", 0.6424, 0.4477, 0.6774], ["O", 0.316, 0.3766, 0.9065], ["O", 0.9464, 0.3761, 0.4596], ["O", 0.9682, 0.8835, 0.5155], ["O", 0.8506, 0.1771, 0.9882], ["O", 0.4045, 0.1414, 0.4366], ["Al", 0.8998, 0.2404, 0.1115], ["Ca", 0.3562, 0.1106, 0.2342], ["Ca", 0.8235, 0.5539, 0.9552], ["Al", 0.005, 0.4952, 0.3875], ["Al", 0.1996, 0.3466, 0.9937], ["O", 0.112, 0.4476, 0.7139], ["Al", 0.2643, 0.6979, 0.7385], ["O", 0.5135, 0.5688, 0.0595], ["Al", 0.5194, 0.3404, 0.2892], ["Al", 0.6804, 0.6727, 0.5672], ["O", 0.7299, 0.4513, 0.8052], ["O", 0.4014, 0.7577, 0.7412], ["Al", 0.2672, 0.7992, 0.2748], ["O", 0.0771, 0.0996, 0.4921], ["Ca", 0.1361, 0.7725, 0.5072], ["O", 0.1067, 0.2427, 0.9498], ["O", 0.9859, 0.8638, 0.0983], ["O", 0.2456, 0.2161, 0.6162], ["Al", 0.629, 0.4991, 0.1199], ["O", 0.6418, 0.7275, 0.7056], ["Al", 0.0295, 0.4785, 0.127], ["O", 0.6288, 0.4362, 0.2538], ["Al", 0.176, 0.0835, 0.6061], ["O", 0.6348, 0.3055, 0.6246], ["Al", 0.1285, 0.9074, 0.803], ["Al", 0.4796, 0.7714, 0.4189], ["O", 0.1615, 0.799, 0.6995], ["O", 0.3234, 0.9386, 0.3188], ["O", 0.3382, 0.7204, 0.3893], ["O", 0.9394, 0.9973, 0.3038], ["Al", 0.105, 0.1257, 0.0479], ["Al", 0.2971, 0.2665, 0.4815], ["O", 0.2334, 0.2419, 0.3376], ["O", 0.1135, 0.8072, 0.3012], ["O", 0.5428, 0.2824, 0.8311], ["O", 0.7393, 0.601, 0.1202], ["O", 0.0086, 0.8288, 0.8634], ["Al", 0.8571, 0.6349, 0.2064], ["Ca", 0.3732, 0.3598, 0.7261], ["O", 0.7449, 0.7831, 0.4834], ["O", 0.511, 0.2374, 0.1745], ["O", 0.4449, 0.9527, 0.0685], ["Ca", 0.3938, 0.5269, 0.4708], ["Ca", 0.3351, 0.5482, 0.0295], ["O", 0.7237, 0.5269, 0.5703], ["Al", 0.5398, 0.9947, 0.9468], ["Al", 0.9265, 0.7183, 0.8002], ["Al", 0.9588, 0.0193, 0.4583], ["O", 0.1173, 0.4758, 0.9968], ["O", 0.5791, 0.7615, 0.3023], ["O", 0.8982, 0.6989, 0.6536], ["O", 0.9753, 0.5808, 0.8363], ["Ca", 0.1313, 0.748, 0.03], ["O", 0.8792, 0.5476, 0.3251], ["O", 0.5082, 0.5159, 0.7014], ["Al", 0.9395, 0.92, 0.9692], ["Al", 0.6156, 0.1813, 0.7332], ["O", 0.2793, 0.9767, 0.5716], ["Al", 0.2475, 0.3803, 0.2758], ["Ca", 0.4294, 0.2348, 0.9821], ["O", 0.2654, 0.3567, 0.1268], ["O", 0.0363, 0.0323, 0.9531], ["O", 0.9792, 0.6197, 0.1156], ["Ca", 0.9846, 0.1665, 0.8248], ["O", 0.6972, 0.9678, 0.3241], ["O", 0.8461, 0.7774, 0.264], ["O", 0.422, 0.3403, 0.5375], ["O", 0.8006, 0.7305, 0.8775], ["O", 0.5907, 0.8533, 0.9187], ["O", 0.2216, 0.4121, 0.4713], ["O", 0.6672, 0.3574, 0.0331], ["O", 0.5446, 0.1126, 0.6163], ["Al", 0.1131, 0.5238, 0.8467], ["Al", 0.7124, 0.8445, 0.8218], ["Al", 0.8009, 0.0727, 0.3093], ["Al", 0.5045, 0.6665, 0.6898], ["O", 0.1008, 0.451, 0.2661], ["O", 0.2733, 0.5963, 0.6226], ["O", 0.5293, 0.6686, 0.5262], ["O", 0.8062, 0.9569, 0.9124], ["O", 0.8317, 0.105, 0.456], ["O", 0.6274, 0.112, 0.0187], ["O", 0.4901, 0.9036, 0.4946], ["Al", 0.3195, 0.9841, 0.9867], ["Al", 0.6531, 0.2219, 0.1207], ["O", 0.0606, 0.579, 0.5029], ["Ca", 0.4295, 0.9559, 0.7079], ["Al", 0.6808, 0.3311, 0.8812], ["Ca", 0.669, 0.9933, 0.5287], ["Al", 0.1656, 0.4988, 0.5806], ["Al", 0.9807, 0.8606, 0.2463], ["Ca", 0.0429, 0.2349, 0.3602], ["Ca", 0.9173, 0.5035, 0.64], ["O", 0.7793, 0.1922, 0.2104], ["O", 0.2952, 0.7331, 0.1397]]}, "structure_after_r2scan": {"lattice_angstrom": [[11.783, 0.077, -0.18], [0.077, 11.59, -0.317], [-0.18, -0.317, 11.424]], "sites_fractional": [["O", 0.2302, 0.8842, 0.917], ["Al", 0.3748, 0.9926, 0.454], ["O", 0.7448, 0.2118, 0.8155], ["O", 0.7794, 0.9096, 0.6854], ["Al", 0.7134, 0.8194, 0.3274], ["O", 0.2208, 0.6278, 0.8681], ["Al", 0.7402, 0.0925, 0.9152], ["Ca", 0.7587, 0.3942, 0.3956], ["O", 0.6159, 0.0423, 0.8143], ["Al", 0.8561, 0.8259, 0.5853], ["O", 0.5992, 0.274, 0.3944], ["O", 0.1107, 0.0404, 0.7319], ["O", 0.389, 0.4252, 0.3047], ["Ca", 0.5167, 0.7663, 0.09], ["O", 0.0277, 0.1786, 0.1689], ["O", 0.4064, 0.0514, 0.8837], ["O", 0.2512, 0.0931, 0.0694], ["O", 0.9141, 0.3858, 0.1044], ["Al", 0.5297, 0.2354, 0.519], ["Al", 0.646, 0.4498, 0.6796], ["O", 0.3075, 0.3739, 0.9029], ["O", 0.9509, 0.3767, 0.4533], ["O", 0.9668, 0.8829, 0.5152], ["O", 0.8528, 0.1666, 0.9929], ["O", 0.4097, 0.1393, 0.4341], ["Al", 0.8999, 0.2387, 0.1177], ["Ca", 0.3703, 0.1015, 0.2305], ["Ca", 0.8275, 0.5616, 0.9546], ["Al", 0.0051, 0.4949, 0.3831], ["Al", 0.1938, 0.3461, 0.9875], ["O", 0.1113, 0.4464, 0.7048], ["Al", 0.2673, 0.6991, 0.7439], ["O", 0.511, 0.5655, 0.0595], ["Al", 0.5167, 0.3483, 0.2902], ["Al", 0.6868, 0.672, 0.5674], ["O", 0.7239, 0.452, 0.8165], ["O", 0.4025, 0.7596, 0.7416], ["Al", 0.2657, 0.7981, 0.2755], ["O", 0.0754, 0.0988, 0.4982], ["Ca", 0.1371, 0.7754, 0.5044], ["O", 0.1006, 0.2393, 0.9493], ["O", 0.9839, 0.8628, 0.0952], ["O", 0.2495, 0.2203, 0.6116], ["Al", 0.6278, 0.5002, 0.1229], ["O", 0.6427, 0.7368, 0.7051], ["Al", 0.0283, 0.4771, 0.1229], ["O", 0.6233, 0.4445, 0.2598], ["Al", 0.1811, 0.0875, 0.61], ["O", 0.6322, 0.3043, 0.6321], ["Al", 0.1266, 0.9103, 0.8048], ["Al", 0.4825, 0.7675, 0.4151], ["O", 0.1654, 0.7982, 0.6977], ["O", 0.3242, 0.9368, 0.3154], ["O", 0.3395, 0.7204, 0.3893], ["O", 0.9357, 0.0007, 0.3066], ["Al", 0.1067, 0.1265, 0.048], ["Al", 0.3027, 0.263, 0.4778], ["O", 0.241, 0.2357, 0.3289], ["O", 0.1132, 0.8102, 0.2996], ["O", 0.5368, 0.2842, 0.837], ["O", 0.737, 0.5998, 0.1215], ["O", 0.007, 0.829, 0.8534], ["Al", 0.8563, 0.6335, 0.2097], ["Ca", 0.378, 0.3769, 0.7278], ["O", 0.7416, 0.7817, 0.4797], ["O", 0.5097, 0.2412, 0.1722], ["O", 0.4457, 0.9554, 0.0719], ["Ca", 0.3938, 0.5297, 0.4743], ["Ca", 0.3317, 0.5438, 0.0499], ["O", 0.7249, 0.5228, 0.5729], ["Al", 0.5402, 0.9938, 0.9508], ["Al", 0.9226, 0.7164, 0.794], ["Al", 0.9562, 0.0206, 0.4652], ["O", 0.1115, 0.4763, 0.9906], ["O", 0.5779, 0.7611, 0.2964], ["O", 0.886, 0.6948, 0.6444], ["O", 0.9753, 0.5809, 0.8283], ["Ca", 0.132, 0.749, 0.0255], ["O", 0.8771, 0.55, 0.3291], ["O", 0.5154, 0.5232, 0.7014], ["Al", 0.939, 0.92, 0.9662], ["Al", 0.6097, 0.1812, 0.737], ["O", 0.2837, 0.9803, 0.5703], ["Al", 0.245, 0.3791, 0.2793], ["Ca", 0.421, 0.2374, 0.9813], ["O", 0.2594, 0.3597, 0.1247], ["O", 0.0397, 0.026, 0.9494], ["O", 0.973, 0.6171, 0.1166], ["Ca", 0.9745, 0.1575, 0.8257], ["O", 0.6962, 0.9686, 0.3222], ["O", 0.8465, 0.7801, 0.2638], ["O", 0.4227, 0.3429, 0.5368], ["O", 0.8034, 0.7316, 0.8759], ["O", 0.595, 0.8532, 0.9222], ["O", 0.2224, 0.4091, 0.4605], ["O", 0.6668, 0.3551, 0.0427], ["O", 0.5433, 0.1137, 0.6126], ["Al", 0.1133, 0.5249, 0.8415], ["Al", 0.7129, 0.8444, 0.8221], ["Al", 0.7975, 0.0745, 0.3159], ["Al", 0.5091, 0.6723, 0.6886], ["O", 0.1001, 0.4539, 0.2634], ["O", 0.2791, 0.5858, 0.6298], ["O", 0.5345, 0.6673, 0.5224], ["O", 0.8045, 0.9554, 0.9128], ["O", 0.8276, 0.1024, 0.469], ["O", 0.6306, 0.1074, 0.0251], ["O", 0.4916, 0.9023, 0.4953], ["Al", 0.3211, 0.9833, 0.9856], ["Al", 0.6519, 0.2243, 0.1272], ["O", 0.0655, 0.5807, 0.5018], ["Ca", 0.4359, 0.9545, 0.7045], ["Al", 0.6741, 0.3349, 0.8879], ["Ca", 0.6698, 0.9908, 0.5342], ["Al", 0.1682, 0.4961, 0.5763], ["Al", 0.9784, 0.8613, 0.2452], ["Ca", 0.0557, 0.2289, 0.3636], ["Ca", 0.9241, 0.5004, 0.6289], ["O", 0.7803, 0.1972, 0.2197], ["O", 0.2919, 0.7287, 0.1378]]}, "run_times": ["r²SCAN and HSE06 on the channel's crystal in our DFT code (8 atoms): 9 s on 16 vCPUs (AMD EPYC).", "melt and quench of the insulator on the channel with PET-MAD, 10 runs (244 atoms): 1,217 to 2,114 s each on 16 vCPUs (AMD EPYC).", "r²SCAN relaxation of the stack in our DFT code, 10 runs (244 atoms): 68 to 233 s each on 16 vCPUs (AMD EPYC, Intel Xeon).", "melt, quench and vibrations of the glass with PET-MAD, on its energy's gradient, 6 runs (120 atoms): 6,533 to 6,883 s each on 4 vCPUs (AMD EPYC).", "r²SCAN relaxation of the glass in our DFT code, 6 runs (120 atoms): 130 to 275 s each on 16 vCPUs (AMD EPYC, Intel Xeon).", "levels of the glass in our DFT code, once with HSE06 and twice with dielectric-dependent PBE0, 6 runs (120 atoms): 269 to 427 s each on 16 vCPUs (AMD EPYC, Intel Xeon)."]}